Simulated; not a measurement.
{"formula": "HfAu4Al2", "space_group": "R-3m", "property": "Mössbauer parameters", "of": {"nucleus": "197Au"}, "method": {"name": "r²SCAN", "program": "dft", "known_error": "Those of linear gold(I) were 11 to 38% too small, and those of square-planar gold(III) up to 1.9 mm/s off, most of all where the measured one is near zero."}, "notes": ["Spin–orbit coupling is left out, which can move the gradients at and beside Hf and Au. In our tests it moved some heavy elements' by next to nothing, and Bi's in Bi₂Se₃ by over half.", "The line was fitted to shifts from −1.47 to +2.45 mm/s, so one outside that range may be further off."], "values": {"sites": {"Au1": {"isomer_shift_mm_per_s": null, "quadrupole_splitting_mm_per_s": -0.88, "Vzz_1e21_V_per_m2": -8.31, "asymmetry": 0, "Vzz_axis": "along c (towards a neighbouring Al)"}, "Au2": {"isomer_shift_mm_per_s": null, "quadrupole_splitting_mm_per_s": 2.27, "Vzz_1e21_V_per_m2": 21.4, "asymmetry": 0, "Vzz_axis": "along c"}}}, "structure": {"cell": {"a": 4.345, "c": 23.311}, "sites": [["Hf", "3a", 0, 0, 0], ["Au", "6c", 0, 0, 0.1318], ["Au", "6c", 0, 0, 0.3929], ["Al", "6c", 0, 0, 0.2443]], "relaxed_in": "r²SCAN", "starting_structure": "a calculated one from the Alexandria database"}, "ground_state": {"method": "r²SCAN", "program": "dft", "energy_above_hull_meV_per_atom": 72, "magnetic_order": "none"}, "notes_on_the_results": {"notes": ["The parameters are for atoms at rest. Velocities are for the γ ray of 77.3 keV. The splitting has the sign of eQVzz, for the ground level's tabulated quadrupole moment Q of +547 mb (Stone, IAEA, INDC(NDS)-0833, 2021). A site's number counts its element's sites in the structure's order.", "At Au1 the isomer shift comes out as +2.33 mm/s.", "At Au2 the isomer shift comes out as +5.52 mm/s.", "By Löwdin's projections in the DFT code, Au1's d orbitals hold 9.65 electrons, and dxy + dx²−y² − (dxz + dyz)/2 − dz² is +0.05, with z along the axis of Vzz; Au2's d orbitals hold 9.56 electrons, and dxy + dx²−y² − (dxz + dyz)/2 − dz² is −0.09, with z along the axis of Vzz. These counts move charge from anions to cations, so they compare only between sites with like neighbours, and to about 0.03 electron. A positive imbalance makes Vzz more positive, but uneven p orbitals, which aren't counted, often outweigh it.", "The isomer shift is against a source in Pt, from the density at the nucleus by a straight line that is fitted to the measured shifts of 12 sites. It misses those by nearly a fifth of their range, so the shift isn't given as a value."]}, "run_times": {"this_property": ["r²SCAN single point with electric field gradients (7 atoms, 4,000 k-points): 60 s on 4 vCPUs (Intel Xeon).", "r²SCAN single point with electric field gradients on a coarser k-mesh as a check (7 atoms, 1,728 k-points): 53 s on 4 vCPUs (Intel Xeon).", "r²SCAN single point (7 atoms, 864 k-points): 20 s on 4 vCPUs (AMD EPYC).", "Together these used 8.9 vCPU-minutes."]}}